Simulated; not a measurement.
{"title": "On β-ZrF₄(100), one Zr atom takes 1 CF₃COO in exchange for the surface's halide", "sort": "ligand exchange", "process": "A model of a step in thermal atomic layer etching. Materials and reagents are varied systematically, so this pair needn't be a known or workable etch.", "surface": "β-ZrF₄(100). The reacting atom is one of the top Zr atoms, chosen for its low coordination. It starts with 6 F as neighbours, of which 1 F is terminal.", "notation": "Each energy is that of its equation's right side less the left, so it's negative where energy is released. What isn't in square brackets is a gas.", "series": [{"series": "On fluorides and fluorinated surfaces, a metal atom takes 1 CF₃COO in exchange for the surface's halide", "what_changes": "the surface", "here": "β-ZrF₄(100)"}, {"series": "On β-ZrF₄(100), one Zr atom takes 1 of an anionic ligand in exchange for the surface's halide", "what_changes": "the ligand", "here": "CF₃COO"}, {"series": "On β-ZrF₄(100), one Zr atom takes one CF₃COO after another", "what_changes": "their number", "here": 1}], "method": {"slab": "The slab was cut from the crystal, at r²SCAN+rVV10's lattice, as a stoichiometric and nonpolar one whose ending the learned potential PET-MAD chose. Both its sides were relaxed in r²SCAN+rVV10 before its lowest atoms were held. For this record DFT relaxed all but the 54 held atoms of the slab's 160 (Zr₃₂F₁₂₈), in a periodic cell of 12.59 by 12.59 Å at 75° (1.54 nm²) that is 32.5 Å high.", "dft": "Plane-wave PAW DFT in our DFT code, with a cutoff of 570 eV (around which the plane waves fade out), the Γ point alone, Gaussian smearing of 0.02 eV and a dipole correction. Each gas is one molecule in a box, at the same cutoff. Structures were converged on r²SCAN+rVV10's own forces, to 0.03 eV/Å unless a doubt says otherwise, by our optimiser, in which a learned potential only chooses the next point. Each energy is then a single point with a search for lower electronic states, magnetic ones included. The values in HSE06-D3(BJ), rev-vdW-DF2, RPBE and ωB97M-V are such single points on r²SCAN+rVV10's structures, and not those methods' own minima or saddles. RPBE has no dispersion term, so can put a state that dispersion binds, as it does a large adsorbed molecule, far too high.", "search": "Each changed surface was searched with the potential PET-MAD-S 1.6, learned from r²SCAN without spin, with D3(BJ) added, in 144 to 480 relaxations from random starts, short hot dynamics, ligands placed anew and hops of anions. Only forms in which every ligand is whole and bonded to the reacting atom, and no other metal atom has moved by over 1.6 Å, were counted. Those counts include a deeper search, from new starts and with more moves of anions, for the surface without its Zr atom and 4 F. The vacancy was also searched without the limit on moves, which gained 0.1 eV at most. Molecules' shapes and spins were searched with the learned potential OrbMol-v2. DFT relaxed the lowest one or few of each, and its own lowest is given. A lower form may exist.", "crystal": "The bulk crystal is ZrF₄ in the space group C2/c, relaxed in r²SCAN+rVV10, with a 3×3×4 mesh of k-points."}, "known_errors": ["This sort missed our check against the temperatures at which chlorosilanes and TiCl₄ begin to etch fluoride powders, which tests only an order. Over 17 cases, the energy of an atom's whole removal from one flat face in r²SCAN+rVV10 put 28 of 38 like pairs (74%) in the measured order, where the mark was 75% and chance gives 50%. Those cases rest on seven slabs, and no other ligand or sort of surface was tested.", "A search with twice the effort and another seed led DFT to a form of one of the changed surfaces over 0.1 eV lower in 11 of 46 repeated cases (by up to 1.33 eV). Those repeats were made without any deeper search. On halides, slabs with 1.5 to 2.1 times the atoms changed 12 cases' energies by 0.076 eV on average (2.1% of their mean size), and by at most 0.22. VASP, on the same structures and where it found the same total moments, changed 26 cases' energies by 0.035 eV on average (1.3% of their mean size), and by at most 0.18. A finer k-mesh changed 24 cases' energies by 0.007 eV on average (0.2% of their mean size), and by at most 0.08.", "With two or more ligands on the atom, one search alone can miss a far lower form. ", "Molecules and crystals passed our check of the changes between like cases, against measured or tabulated enthalpies, which include the vibrations that these energies lack. r²SCAN+rVV10's mean errors, with their shares of the enthalpies' mean size, were 0.17 eV (5%) for 19 sublimations of halides, 0.10 eV (9%) for 13 gaseous dimers and adducts, 0.31 eV (33%) for 9 gas reactions that each exchange two to four F for Cl (half of it from InF₃ alone) and 0.33 eV (35%) for 4 reactions that form gaseous acetylacetonates. In the first two groups its values mostly lie above the enthalpies. On r²SCAN+rVV10's structures the four shares were 4, 8, 50 and 52% in HSE06-D3(BJ); 11, 10, 39 and 46% in rev-vdW-DF2; 43, 42, 41 and 53% in RPBE; 4, 5, 35 and 24% in ωB97M-V.", "Energies are electronic ones, extrapolated to no smearing, with no zero-point, thermal or entropy terms and no spin–orbit coupling. They hold for this slab and coverage, and the slab's size wasn't varied for this case.", "These are differences between minima. No barrier was calculated, nor any decomposition of the ligands, and each gas is the one written molecule, though some would condense or form larger ones."], "values": [{"quantity": "energy to take up the last ligand from its acid", "definition": "[the starting surface] + CF₃COOH → [the surface with 1 CF₃COO on its Zr atom and 1 F fewer] + HF", "eV": {"r²SCAN+rVV10": -0.41, "HSE06-D3(BJ)": -0.37, "rev-vdW-DF2": -0.22, "RPBE": 0.47, "ωB97M-V": -0.43}, "agreement": "The 4 methods with dispersion agree on the sign, and span 0.21 eV, or 51% of r²SCAN+rVV10's value. RPBE, without dispersion, has the opposite sign to r²SCAN+rVV10."}, {"quantity": "energy for the atom to leave with its ligands", "definition": "[the surface with 1 CF₃COO on its Zr atom and 1 F fewer] → [the surface without its Zr atom and 4 F] + ZrF₃(CF₃COO)", "eV": {"r²SCAN+rVV10": 4.12, "HSE06-D3(BJ)": 3.75, "rev-vdW-DF2": 3.11, "RPBE": 0.65, "ωB97M-V": 4.18}, "agreement": "The 4 methods with dispersion agree on the sign, and span 1.07 eV, or 26% of r²SCAN+rVV10's value. RPBE, without dispersion, has the same sign as r²SCAN+rVV10."}, {"quantity": "energy for the atom to leave as its plain halide", "definition": "[the starting surface] → [the surface without its Zr atom and 4 F] + ZrF₄", "eV": {"r²SCAN+rVV10": 3.45, "HSE06-D3(BJ)": 3.1, "rev-vdW-DF2": 2.56, "RPBE": 0.65, "ωB97M-V": 3.49}, "agreement": "The 4 methods with dispersion agree on the sign, and span 0.93 eV, or 27% of r²SCAN+rVV10's value. RPBE, without dispersion, has the same sign as r²SCAN+rVV10."}, {"quantity": "energy of the whole removal from this site", "definition": "[the starting surface] + CF₃COOH → [the surface without its Zr atom and 4 F] + ZrF₃(CF₃COO) + HF", "eV": {"r²SCAN+rVV10": 3.71, "HSE06-D3(BJ)": 3.38, "rev-vdW-DF2": 2.89, "RPBE": 1.12, "ωB97M-V": 3.75}, "agreement": "The 4 methods with dispersion agree on the sign, and span 0.86 eV, or 23% of r²SCAN+rVV10's value. RPBE, without dispersion, has the same sign as r²SCAN+rVV10."}, {"quantity": "energy of the whole removal from the bulk crystal", "definition": "[one Zr atom's share of the bulk crystal] + CF₃COOH → ZrF₃(CF₃COO) + HF", "eV": {"r²SCAN+rVV10": 2.85, "HSE06-D3(BJ)": 2.57, "rev-vdW-DF2": 2.21, "RPBE": 0.84, "ωB97M-V": 2.88}, "agreement": "The 4 methods with dispersion agree on the sign, and span 0.67 eV, or 24% of r²SCAN+rVV10's value. RPBE, without dispersion, has the same sign as r²SCAN+rVV10."}], "states": {"about": "All of these are r²SCAN+rVV10's, unless a key names another method. An atom's number is its place in the cell, and a bonded neighbour is any atom within about 1.3 times the sum of the covalent radii. A slab's gap and edges are those of the whole thin slab at its k-points, surface states and underside included, so they aren't the material's own. Where a molecule has no bound empty level, its LUMO is a state of its box. The dipole is the whole cell's, and is positive where its positive end is on top. Numbers differ from state to state. Positions are those of the reacting atom, its ligands and their bonded neighbours, or of the atoms around a vacancy, with the vacuum along +z.", "each": [{"state": "the starting surface", "formula": "Zr₃₂F₁₂₈", "bonded_neighbours_Å": {"Zr25": "F143 1.87, F133 2.02, F110 2.03, F119 2.04, F124 2.05, F116 2.12"}, "bonds_that_tie_it_to_the_surface_Å": {"Zr25": [2.02, 2.03, 2.04, 2.05, 2.12]}, "bader_charges_e": {"Zr25": 2.88}, "gap_eV": {"r²SCAN+rVV10": 5.56, "HSE06-D3(BJ)": 7.06}, "band_edges_from_the_vacuum_eV": {"r²SCAN+rVV10": {"highest_filled": -10.82, "lowest_empty": -5.26}, "HSE06-D3(BJ)": {"highest_filled": -11.98, "lowest_empty": -4.92}}, "dipole_e_Å": 0.01, "positions_Å": "Zr25 15.18 11.83 17.91; F110 17.09 11.22 18.23; F116 15.98 12.85 16.23; F119 13.26 11.81 17.20; F124 15.23 10.32 16.52; F133 14.82 13.74 18.44; F143 14.66 11.03 19.52"}, {"state": "the surface with 1 CF₃COO on its Zr atom and 1 F fewer", "formula": "Zr₃₂C₂O₂F₁₃₀", "other_starts_relaxed_by_dft_lie_higher_by_eV": [0.31, 0.38, 0.45], "bonded_neighbours_Å": {"Zr25": "F143 1.88, F110 2.09, F119 2.09, F133 2.11, F124 2.11, F116 2.12, O160 2.18"}, "bonds_that_tie_it_to_the_surface_Å": {"Zr25": [2.09, 2.09, 2.11, 2.11, 2.12]}, "ligands'_bonds_to_metal_atoms_Å": ["CF₃COO: O160–Zr25 2.18, O166–Zr24 2.13"], "rise_from_its_starting_place_Å": 0.02, "bader_charges_e": {"Zr25": 2.89, "O160": -1.25, "O166": -1.25, "sum over the ligands": -0.69}, "gap_eV": {"r²SCAN+rVV10": 4.47, "HSE06-D3(BJ)": 5.8}, "band_edges_from_the_vacuum_eV": {"r²SCAN+rVV10": {"highest_filled": -9.68, "lowest_empty": -5.21}, "HSE06-D3(BJ)": {"highest_filled": -10.67, "lowest_empty": -4.87}}, "dipole_e_Å": 0.05, "positions_Å": "Zr24 13.91 15.76 17.94; Zr25 15.17 11.91 17.93; F110 17.03 11.00 18.22; F116 15.99 12.92 16.24; F119 13.28 11.55 17.13; F124 15.32 10.38 16.48; F133 14.03 13.68 17.99; F143 14.55 11.11 19.50; O160 16.34 13.35 19.08; C161 16.33 14.52 19.51; C162 17.11 14.79 20.82; F163 17.60 16.03 20.84; F164 16.24 14.66 21.83; F165 18.10 13.92 20.98; O166 15.73 15.51 19.02"}, {"state": "CF₃COOH", "formula": "C₂HO₂F₃", "bonded_neighbours_Å": {"H1": "O2 0.97"}, "bader_charges_e": {"H1": 0.61, "O8": -1.18}}, {"state": "HF", "formula": "HF", "bonded_neighbours_Å": {"H1": "F2 0.92"}, "bader_charges_e": {"H1": 0.72, "F2": -0.72}}, {"state": "the surface without its Zr atom and 4 F", "formula": "Zr₃₁F₁₂₄", "other_starts_relaxed_by_dft_lie_higher_by_eV": [0.0, 0.06, 0.11, 0.2], "bonded_neighbours_Å": {"F121": "Zr27 1.91", "F129": "Zr24 1.89", "F109": "Zr21 1.89", "Zr24": "F139 1.89, F129 1.89, F114 2.02, F115 2.12, F140 2.15, F120 2.17", "Zr21": "F109 1.89, F137 1.89, F138 2.05, F110 2.08, F112 2.13, F124 2.15", "Zr23": "F144 1.86, F111 2.04, F113 2.07, F116 2.07, F132 2.08, F123 2.09", "Zr26": "F89 2.03, F69 2.04, F120 2.05, F91 2.05, F67 2.09, F131 2.10, F128 2.11", "F116": "Zr23 2.07, Zr7 2.21"}, "gap_eV": {"r²SCAN+rVV10": 5.34, "HSE06-D3(BJ)": 6.87}, "dipole_e_Å": -0.05, "positions_Å": "Zr21 18.72 9.60 18.00; Zr23 11.12 11.19 16.97; Zr24 13.94 15.61 17.89; Zr26 16.74 14.57 15.05; F109 17.22 10.01 19.06; F116 12.07 10.85 15.17; F121 15.20 10.43 16.27; F129 13.27 13.93 18.42"}, {"state": "ZrF₃(CF₃COO)", "formula": "ZrC₂O₂F₆", "bonded_neighbours_Å": {"Zr1": "F3 1.89, F2 1.89, F4 1.89, O11 2.20, O5 2.27, C6 2.57"}, "bader_charges_e": {"Zr1": 2.74, "F2": -0.68, "F3": -0.68, "F4": -0.68, "O5": -1.22, "O11": -1.22}, "homo_lumo_gap_eV": {"r²SCAN+rVV10": 5.92, "HSE06-D3(BJ)": 7.34}, "positions_Å": "Zr1 10.70 7.90 8.15; F2 11.64 8.81 9.51; F3 11.64 7.84 6.51; F4 10.68 6.10 8.73; O5 9.46 9.71 7.57; C6 8.43 9.04 7.78; C7 7.03 9.65 7.57; F8 6.36 8.94 6.66; F9 7.11 10.91 7.17; F10 6.35 9.61 8.73; O11 8.50 7.83 8.15"}, {"state": "ZrF₄", "formula": "ZrF₄", "bonded_neighbours_Å": {"Zr1": "F5 1.90, F3 1.90, F2 1.90, F4 1.90"}, "bader_charges_e": {"Zr1": 2.75, "F5": -0.69}}]}, "run_times": ["r²SCAN+rVV10 relaxation in our DFT code, with the learned potential PET-MAD choosing the steps, 15 runs (155 to 166 atoms): 52 to 207 s each on 16 vCPUs (AMD EPYC, Intel Xeon).", "r²SCAN+rVV10 single point in our DFT code, with a search for lower electronic states, 15 runs (155 to 166 atoms): 105 to 644 s each on 16 vCPUs (AMD EPYC, Intel Xeon).", "search for low forms with the learned potential PET-MAD and D3(BJ), 3 runs (155 to 166 atoms): 2,054 to 3,396 s each on 16 vCPUs (AMD EPYC, Intel Xeon).", "search for low forms with the learned potential PET-MAD and D3(BJ), 3 runs (155 to 160 atoms): 2,904 to 3,748 s each on 32 vCPUs (AMD EPYC).", "rev-vdW-DF2 single point in our DFT code, with a search for lower electronic states, 4 runs (155 to 166 atoms): 51 to 265 s each on 16 vCPUs (AMD EPYC, Intel Xeon).", "RPBE single point in our DFT code, with a search for lower electronic states, 4 runs (155 to 166 atoms): 42 to 70 s each on 16 vCPUs (AMD EPYC).", "HSE06-D3(BJ) single point in our DFT code, with a search for lower electronic states, 2 runs (155 to 160 atoms): 21 to 23 s each on one H200.", "ωB97M-V single point in our DFT code, with a search for lower electronic states (160 atoms): 59 s on one H200.", "HSE06-D3(BJ) single point in our DFT code, with a search for lower electronic states (166 atoms): 1,228 s on 16 vCPUs (Intel Xeon).", "ωB97M-V single point in our DFT code, with a search for lower electronic states (166 atoms): 7,123 s on 16 vCPUs (Intel Xeon).", "search for a molecule's low forms with the learned potential OrbMol-v2, 4 runs (2 to 11 atoms): 13 to 22 s each on 8 vCPUs (AMD EPYC, Intel Xeon).", "r²SCAN+rVV10 relaxation of a molecule in our DFT code, with the learned potential OrbMol-v2 choosing the steps, 4 runs (2 to 11 atoms): 12 to 41 s each on 16 vCPUs (AMD EPYC, Intel Xeon).", "r²SCAN+rVV10 single point of a molecule in our DFT code, with a search for lower electronic states, 3 runs (2 to 8 atoms): 32 to 44 s each on 8 vCPUs (AMD EPYC).", "rev-vdW-DF2 single point of a molecule in our DFT code, with a search for lower electronic states, 3 runs (2 to 8 atoms): 18 to 27 s each on 8 vCPUs (AMD EPYC).", "RPBE single point of a molecule in our DFT code, with a search for lower electronic states, 3 runs (2 to 8 atoms): 9 to 14 s each on 8 vCPUs (AMD EPYC).", "HSE06-D3(BJ) single point of a molecule in our DFT code, with a search for lower electronic states, 2 runs (5 to 8 atoms): 12 to 15 s each on one H200.", "ωB97M-V single point of a molecule in our DFT code, with a search for lower electronic states, 2 runs (5 to 8 atoms): 14 to 19 s each on one H200.", "HSE06-D3(BJ) single point of a molecule in our DFT code, with a search for lower electronic states (2 atoms): 19 s on 8 vCPUs (AMD EPYC).", "ωB97M-V single point of a molecule in our DFT code, with a search for lower electronic states (2 atoms): 66 s on 8 vCPUs (AMD EPYC).", "HSE06-D3(BJ) single point in our DFT code, with a search for lower electronic states (155 atoms): 22 s on one H100.", "ωB97M-V single point in our DFT code, with a search for lower electronic states, 2 runs (155 atoms): 62 to 63 s each on one H100.", "r²SCAN+rVV10 single point of a molecule in our DFT code, with a search for lower electronic states (11 atoms): 115 s on 16 vCPUs (Intel Xeon).", "rev-vdW-DF2 single point of a molecule in our DFT code, with a search for lower electronic states (11 atoms): 57 s on 16 vCPUs (Intel Xeon).", "RPBE single point of a molecule in our DFT code, with a search for lower electronic states (11 atoms): 14 s on 16 vCPUs (AMD EPYC).", "HSE06-D3(BJ) single point of a molecule in our DFT code, with a search for lower electronic states (11 atoms): 87 s on 16 vCPUs (AMD EPYC).", "ωB97M-V single point of a molecule in our DFT code, with a search for lower electronic states (11 atoms): 299 s on 16 vCPUs (Intel Xeon).", "r²SCAN+rVV10 single point of the bulk crystal in our DFT code, with a search for lower electronic states (30 atoms): 18 s on 16 vCPUs (AMD EPYC).", "rev-vdW-DF2 single point of the bulk crystal in our DFT code, with a search for lower electronic states (30 atoms): 11 s on 16 vCPUs (AMD EPYC).", "RPBE single point of the bulk crystal in our DFT code, with a search for lower electronic states (30 atoms): 10 s on 16 vCPUs (AMD EPYC).", "HSE06-D3(BJ) single point of the bulk crystal in our DFT code, with a search for lower electronic states (30 atoms): 23 s on one H200.", "ωB97M-V single point of the bulk crystal in our DFT code, with a search for lower electronic states (30 atoms): 36 s on one H200."]}